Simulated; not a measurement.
{"series": "A free film of tetragonal (P4₂/nmc) ZrO2 with (110) faces, 6 layers of cations thick, at its crystal's own lattice, with n × (H2O taken up) on each face of the cell", "what_changes": "the number n", "about": "These values are gathered from the members' own records, and the series may have further members that aren't given here. A pair of members is compared in the methods that have both. The methods disagree on it if two put it in opposite orders, each by more than any stated margin, and it's otherwise too close to tell if one is within that margin. Signs are counted likewise. A percentage is null where the mean size is within the margin. Agreement between methods doesn't show that they're right.", "quantities": [{"quantity": "the mean surface energy of its two faces, against free H2O at 0 K, in J/m²", "methods_and_checks": ["Single points, in VASP unless another code is named, on r²SCAN+rVV10 structures that the learned potential PET-MAD searched, at 0 K with static nuclei. One-shot HSE06 is HSE06's energy and levels on r²SCAN+rVV10's orbitals, without self-consistency. r²SCAN+rVV10's adsorption energies of water, with no vibrations, against 10 heats measured on oxides' powders: 39% off on average (our mark is 25%), and 10 are too large in size; the changes between them are 59% off (mark 50%), and 26 of 33 go the right way. This missed our marks. r²SCAN+rVV10's adsorption energies of water and ammonia, with no vibrations, against 6 from thermal desorption off single faces of TiO2 and MgO: 24% off on average (our mark is 25%), and 5 are too large in size; the changes between them are 40% off (mark 50%), and 6 of 6 go the right way. This met our marks. r²SCAN+rVV10's surface energies with water, against 7 measured on powders: 62% off on average (our mark is 25%), and 0 are too large in size; the changes between them are 92% off (mark 50%), and 13 of 17 go the right way. This missed our marks. A search with twice the effort, from another seed, found a lower form, by over 0.02 J/m², in 3 of 34 films with an ending or moved ions that keep their phase. The largest gain was 0.09 J/m², or 8% of their mean surface energy. The records give the forms so found, but a film with no such start may have missed as much."], "members": [{"member": "n = 1", "note": "A film that we count as having left this phase is 0.56 J/m² lower in r²SCAN+rVV10. Any faces with which it leaves its phase are passed over, so its faces needn't be those that it has at other thicknesses. The bare film that its change counts from is only metastable, 0.54 J/m² over one that has left the phase, in r²SCAN+rVV10.", "r²SCAN+rVV10": 0.936, "r²SCAN": 0.787, "PBEsol": 0.73, "LDA": 0.715, "one-shot HSE06": 0.785, "HSE06": 0.78}, {"member": "n = 2", "note": "The bare film that its change counts from is only metastable, 0.54 J/m² over one that has left the phase, in r²SCAN+rVV10.", "r²SCAN+rVV10": -0.226, "r²SCAN": -0.256, "PBEsol": -0.292, "LDA": -0.628, "one-shot HSE06": -0.111, "HSE06": -0.117}, {"member": "n = 3", "note": "The bare film that its change counts from is only metastable, 0.54 J/m² over one that has left the phase, in r²SCAN+rVV10. Some of its molecules are on no cation, and its levels depend on how those are turned, so they aren't compared.", "r²SCAN+rVV10": -0.607, "r²SCAN": -0.574, "PBEsol": -0.639, "LDA": -1.122, "one-shot HSE06": -0.365, "HSE06": -0.374}, {"member": "n = 4", "note": "The bare film that its change counts from is only metastable, 0.54 J/m² over one that has left the phase, in r²SCAN+rVV10. Some of its molecules are on no cation, and its levels depend on how those are turned, so they aren't compared.", "r²SCAN+rVV10": -1.145, "r²SCAN": -1.042, "PBEsol": -1.156, "LDA": -1.844, "one-shot HSE06": -0.755, "HSE06": -0.769}], "agreement": {"margin": 0.02, "all methods": {"on_each_member's_sign": {"agree": 4, "disagree": 0}, "on_each_pair's_order": {"agree": 6, "disagree": 0}}, "r²SCAN against r²SCAN+rVV10": {"on_each_member's_sign": {"agree": 4, "disagree": 0}, "on_each_pair's_order": {"agree": 6, "disagree": 0}, "mean_difference": -0.0108, "mean_absolute_difference_as_percent_of_the_mean_size": 10.8, "mean_absolute_difference_in_changes_between_members_as_percent_of_their_mean_size": 12.4}, "PBEsol against r²SCAN+rVV10": {"on_each_member's_sign": {"agree": 4, "disagree": 0}, "on_each_pair's_order": {"agree": 6, "disagree": 0}, "mean_difference": -0.0787, "mean_absolute_difference_as_percent_of_the_mean_size": 10.8, "mean_absolute_difference_in_changes_between_members_as_percent_of_their_mean_size": 9.3}, "LDA against r²SCAN+rVV10": {"on_each_member's_sign": {"agree": 4, "disagree": 0}, "on_each_pair's_order": {"agree": 6, "disagree": 0}, "mean_difference": -0.459, "mean_absolute_difference_as_percent_of_the_mean_size": 63.0, "mean_absolute_difference_in_changes_between_members_as_percent_of_their_mean_size": 23.4}, "one-shot HSE06 against r²SCAN+rVV10": {"on_each_member's_sign": {"agree": 4, "disagree": 0}, "on_each_pair's_order": {"agree": 6, "disagree": 0}, "mean_difference": 0.149, "mean_absolute_difference_as_percent_of_the_mean_size": 30.8, "mean_absolute_difference_in_changes_between_members_as_percent_of_their_mean_size": 26.4}, "HSE06 against r²SCAN+rVV10": {"on_each_member's_sign": {"agree": 4, "disagree": 0}, "on_each_pair's_order": {"agree": 6, "disagree": 0}, "mean_difference": 0.14, "mean_absolute_difference_as_percent_of_the_mean_size": 30.0, "mean_absolute_difference_in_changes_between_members_as_percent_of_their_mean_size": 26.0}}}, {"quantity": "the film's energy over the compound's usual crystal, against free H2O at 0 K, in meV per cation", "methods_and_checks": ["Single points, in VASP unless another code is named, on r²SCAN+rVV10 structures that the learned potential PET-MAD searched, at 0 K with static nuclei. One-shot HSE06 is HSE06's energy and levels on r²SCAN+rVV10's orbitals, without self-consistency. r²SCAN+rVV10's adsorption energies of water, with no vibrations, against 10 heats measured on oxides' powders: 39% off on average (our mark is 25%), and 10 are too large in size; the changes between them are 59% off (mark 50%), and 26 of 33 go the right way. This missed our marks. r²SCAN+rVV10's adsorption energies of water and ammonia, with no vibrations, against 6 from thermal desorption off single faces of TiO2 and MgO: 24% off on average (our mark is 25%), and 5 are too large in size; the changes between them are 40% off (mark 50%), and 6 of 6 go the right way. This met our marks. r²SCAN+rVV10's surface energies with water, against 7 measured on powders: 62% off on average (our mark is 25%), and 0 are too large in size; the changes between them are 92% off (mark 50%), and 13 of 17 go the right way. This missed our marks. A search with twice the effort, from another seed, found a lower form, by over 0.02 J/m², in 3 of 34 films with an ending or moved ions that keep their phase. The largest gain was 0.09 J/m², or 8% of their mean surface energy. The records give the forms so found, but a film with no such start may have missed as much."], "members": [{"member": "n = 1", "note": "A film that we count as having left this phase is 0.56 J/m² lower in r²SCAN+rVV10. Any faces with which it leaves its phase are passed over, so its faces needn't be those that it has at other thicknesses. The bare film that its change counts from is only metastable, 0.54 J/m² over one that has left the phase, in r²SCAN+rVV10.", "r²SCAN+rVV10": 318.6, "r²SCAN": 296.4, "PBEsol": 279.5, "LDA": 251.5, "one-shot HSE06": 312.6, "HSE06": 310.1}, {"member": "n = 2", "note": "The bare film that its change counts from is only metastable, 0.54 J/m² over one that has left the phase, in r²SCAN+rVV10.", "r²SCAN+rVV10": -1.2, "r²SCAN": 9.4, "PBEsol": -1.8, "LDA": -118.2, "one-shot HSE06": 66.0, "HSE06": 63.1}, {"member": "n = 3", "note": "The bare film that its change counts from is only metastable, 0.54 J/m² over one that has left the phase, in r²SCAN+rVV10. Some of its molecules are on no cation, and its levels depend on how those are turned, so they aren't compared.", "r²SCAN+rVV10": -106.0, "r²SCAN": -78.3, "PBEsol": -97.1, "LDA": -254.2, "one-shot HSE06": -3.7, "HSE06": -7.5}, {"member": "n = 4", "note": "The bare film that its change counts from is only metastable, 0.54 J/m² over one that has left the phase, in r²SCAN+rVV10. Some of its molecules are on no cation, and its levels depend on how those are turned, so they aren't compared.", "r²SCAN+rVV10": -254.2, "r²SCAN": -206.9, "PBEsol": -239.5, "LDA": -452.7, "one-shot HSE06": -111.2, "HSE06": -116.4}], "agreement": {"margin": 3.0, "all methods": {"on_each_member's_sign": {"agree": 3, "disagree": 1}, "on_each_pair's_order": {"agree": 6, "disagree": 0}}, "r²SCAN against r²SCAN+rVV10": {"on_each_member's_sign": {"agree": 3, "disagree": 0, "too_close_to_tell": 1}, "on_each_pair's_order": {"agree": 6, "disagree": 0}, "mean_difference": 15.8, "mean_absolute_difference_as_percent_of_the_mean_size": 15.9, "mean_absolute_difference_in_changes_between_members_as_percent_of_their_mean_size": 12.4}, "PBEsol against r²SCAN+rVV10": {"on_each_member's_sign": {"agree": 3, "disagree": 0, "too_close_to_tell": 1}, "on_each_pair's_order": {"agree": 6, "disagree": 0}, "mean_difference": -4.03, "mean_absolute_difference_as_percent_of_the_mean_size": 9.3, "mean_absolute_difference_in_changes_between_members_as_percent_of_their_mean_size": 9.4}, "LDA against r²SCAN+rVV10": {"on_each_member's_sign": {"agree": 3, "disagree": 0, "too_close_to_tell": 1}, "on_each_pair's_order": {"agree": 6, "disagree": 0}, "mean_difference": -133.0, "mean_absolute_difference_as_percent_of_the_mean_size": 78.1, "mean_absolute_difference_in_changes_between_members_as_percent_of_their_mean_size": 23.3}, "one-shot HSE06 against r²SCAN+rVV10": {"on_each_member's_sign": {"agree": 3, "disagree": 0, "too_close_to_tell": 1}, "on_each_pair's_order": {"agree": 6, "disagree": 0}, "mean_difference": 76.6, "mean_absolute_difference_as_percent_of_the_mean_size": 46.8, "mean_absolute_difference_in_changes_between_members_as_percent_of_their_mean_size": 26.4}, "HSE06 against r²SCAN+rVV10": {"on_each_member's_sign": {"agree": 3, "disagree": 0, "too_close_to_tell": 1}, "on_each_pair's_order": {"agree": 6, "disagree": 0}, "mean_difference": 73.0, "mean_absolute_difference_as_percent_of_the_mean_size": 45.5, "mean_absolute_difference_in_changes_between_members_as_percent_of_their_mean_size": 25.9}}}, {"quantity": "the film's gap, in eV", "methods_and_checks": ["Single points, in VASP unless another code is named, on r²SCAN+rVV10 structures that the learned potential PET-MAD searched, at 0 K with static nuclei. One-shot HSE06 is HSE06's energy and levels on r²SCAN+rVV10's orbitals, without self-consistency. The crystals' ionisation energies in HSE06, one-shot or self-consistent, against 9 from photoemission on oxides and GaN: 7% off on average (our mark is 10%), and 3 are too large in size; the changes between them are 71% off (mark 50%), and 24 of 27 go the right way. This missed our marks. A search with twice the effort, from another seed, found a lower form, by over 0.02 J/m², in 3 of 34 films with an ending or moved ions that keep their phase. The largest gain was 0.09 J/m², or 8% of their mean surface energy. The records give the forms so found, but a film with no such start may have missed as much. With hydrogen on the faces, the levels depend on which of several nearly tied arrangements is lowest. In 33 of our first 94 watered films with several forms, those within 0.1 eV of each other differed by over 0.5 eV in the vacuum's step, and by up to 1.9 eV, or 30% of an ionisation energy. One-shot gaps are wider than self-consistent ones by 10% in TiO2, 32% in CeO2, and within 5% of them in our other compounds that had both."], "members": [{"member": "n = 1", "note": "A film that we count as having left this phase is 0.56 J/m² lower in r²SCAN+rVV10. Any faces with which it leaves its phase are passed over, so its faces needn't be those that it has at other thicknesses. The bare film that its change counts from is only metastable, 0.54 J/m² over one that has left the phase, in r²SCAN+rVV10.", "r²SCAN+rVV10": 4.25, "one-shot HSE06": 5.5, "HSE06": 5.37}, {"member": "n = 2", "note": "The bare film that its change counts from is only metastable, 0.54 J/m² over one that has left the phase, in r²SCAN+rVV10.", "r²SCAN+rVV10": 4.65, "one-shot HSE06": 5.9, "HSE06": 5.78}, {"member": "n = 3", "note": "The bare film that its change counts from is only metastable, 0.54 J/m² over one that has left the phase, in r²SCAN+rVV10. Some of its molecules are on no cation, and its levels depend on how those are turned, so they aren't compared."}, {"member": "n = 4", "note": "The bare film that its change counts from is only metastable, 0.54 J/m² over one that has left the phase, in r²SCAN+rVV10. Some of its molecules are on no cation, and its levels depend on how those are turned, so they aren't compared."}], "agreement": {"margin": 0.05, "all methods": {"on_each_member's_sign": {"agree": 2, "disagree": 0}, "on_each_pair's_order": {"agree": 1, "disagree": 0}}, "one-shot HSE06 against r²SCAN+rVV10": {"on_each_member's_sign": {"agree": 2, "disagree": 0}, "on_each_pair's_order": {"agree": 1, "disagree": 0}, "mean_difference": 1.25, "mean_absolute_difference_as_percent_of_the_mean_size": 28.1, "mean_absolute_difference_in_changes_between_members_as_percent_of_their_mean_size": 0.0}, "HSE06 against r²SCAN+rVV10": {"on_each_member's_sign": {"agree": 2, "disagree": 0}, "on_each_pair's_order": {"agree": 1, "disagree": 0}, "mean_difference": 1.12, "mean_absolute_difference_as_percent_of_the_mean_size": 25.3, "mean_absolute_difference_in_changes_between_members_as_percent_of_their_mean_size": 2.5}}}, {"quantity": "the crystal's ionisation energy through the film's faces, as their mean, in eV", "methods_and_checks": ["Single points, in VASP unless another code is named, on r²SCAN+rVV10 structures that the learned potential PET-MAD searched, at 0 K with static nuclei. One-shot HSE06 is HSE06's energy and levels on r²SCAN+rVV10's orbitals, without self-consistency. The crystals' ionisation energies in HSE06, one-shot or self-consistent, against 9 from photoemission on oxides and GaN: 7% off on average (our mark is 10%), and 3 are too large in size; the changes between them are 71% off (mark 50%), and 24 of 27 go the right way. This missed our marks. A search with twice the effort, from another seed, found a lower form, by over 0.02 J/m², in 3 of 34 films with an ending or moved ions that keep their phase. The largest gain was 0.09 J/m², or 8% of their mean surface energy. The records give the forms so found, but a film with no such start may have missed as much. With hydrogen on the faces, the levels depend on which of several nearly tied arrangements is lowest. In 33 of our first 94 watered films with several forms, those within 0.1 eV of each other differed by over 0.5 eV in the vacuum's step, and by up to 1.9 eV, or 30% of an ionisation energy. One-shot gaps are wider than self-consistent ones by 10% in TiO2, 32% in CeO2, and within 5% of them in our other compounds that had both."], "members": [{"member": "n = 1", "note": "A film that we count as having left this phase is 0.56 J/m² lower in r²SCAN+rVV10. Any faces with which it leaves its phase are passed over, so its faces needn't be those that it has at other thicknesses. The bare film that its change counts from is only metastable, 0.54 J/m² over one that has left the phase, in r²SCAN+rVV10.", "r²SCAN+rVV10": 7.15, "one-shot HSE06": 7.87, "HSE06": 7.88}, {"member": "n = 2", "note": "The bare film that its change counts from is only metastable, 0.54 J/m² over one that has left the phase, in r²SCAN+rVV10.", "r²SCAN+rVV10": 6.09, "one-shot HSE06": 6.81, "HSE06": 6.81}, {"member": "n = 3", "note": "The bare film that its change counts from is only metastable, 0.54 J/m² over one that has left the phase, in r²SCAN+rVV10. Some of its molecules are on no cation, and its levels depend on how those are turned, so they aren't compared."}, {"member": "n = 4", "note": "The bare film that its change counts from is only metastable, 0.54 J/m² over one that has left the phase, in r²SCAN+rVV10. Some of its molecules are on no cation, and its levels depend on how those are turned, so they aren't compared."}], "agreement": {"margin": 0.05, "all methods": {"on_each_member's_sign": {"agree": 2, "disagree": 0}, "on_each_pair's_order": {"agree": 1, "disagree": 0}}, "one-shot HSE06 against r²SCAN+rVV10": {"on_each_member's_sign": {"agree": 2, "disagree": 0}, "on_each_pair's_order": {"agree": 1, "disagree": 0}, "mean_difference": 0.72, "mean_absolute_difference_as_percent_of_the_mean_size": 10.9, "mean_absolute_difference_in_changes_between_members_as_percent_of_their_mean_size": 0.0}, "HSE06 against r²SCAN+rVV10": {"on_each_member's_sign": {"agree": 2, "disagree": 0}, "on_each_pair's_order": {"agree": 1, "disagree": 0}, "mean_difference": 0.725, "mean_absolute_difference_as_percent_of_the_mean_size": 11.0, "mean_absolute_difference_in_changes_between_members_as_percent_of_their_mean_size": 0.9}}}, {"quantity": "the energy of the change from the bare film, against free H2O at 0 K, in eV for each (H2O taken up)", "methods_and_checks": ["Single points, in VASP unless another code is named, on r²SCAN+rVV10 structures that the learned potential PET-MAD searched, at 0 K with static nuclei. One-shot HSE06 is HSE06's energy and levels on r²SCAN+rVV10's orbitals, without self-consistency. r²SCAN+rVV10's adsorption energies of water, with no vibrations, against 10 heats measured on oxides' powders: 39% off on average (our mark is 25%), and 10 are too large in size; the changes between them are 59% off (mark 50%), and 26 of 33 go the right way. This missed our marks. r²SCAN+rVV10's adsorption energies of water and ammonia, with no vibrations, against 6 from thermal desorption off single faces of TiO2 and MgO: 24% off on average (our mark is 25%), and 5 are too large in size; the changes between them are 40% off (mark 50%), and 6 of 6 go the right way. This met our marks. r²SCAN+rVV10's surface energies with water, against 7 measured on powders: 62% off on average (our mark is 25%), and 0 are too large in size; the changes between them are 92% off (mark 50%), and 13 of 17 go the right way. This missed our marks. A search with twice the effort, from another seed, found a lower form, by over 0.02 J/m², in 3 of 34 films with an ending or moved ions that keep their phase. The largest gain was 0.09 J/m², or 8% of their mean surface energy. The records give the forms so found, but a film with no such start may have missed as much."], "members": [{"member": "n = 1", "note": "A film that we count as having left this phase is 0.56 J/m² lower in r²SCAN+rVV10. Any faces with which it leaves its phase are passed over, so its faces needn't be those that it has at other thicknesses. The bare film that its change counts from is only metastable, 0.54 J/m² over one that has left the phase, in r²SCAN+rVV10.", "r²SCAN+rVV10": -1.982, "r²SCAN": -1.795, "PBEsol": -1.808, "LDA": -2.373, "one-shot HSE06": -1.651, "HSE06": -1.658}, {"member": "n = 2", "note": "The bare film that its change counts from is only metastable, 0.54 J/m² over one that has left the phase, in r²SCAN+rVV10.", "r²SCAN+rVV10": -1.951, "r²SCAN": -1.758, "PBEsol": -1.748, "LDA": -2.295, "one-shot HSE06": -1.566, "HSE06": -1.57}, {"member": "n = 3", "note": "The bare film that its change counts from is only metastable, 0.54 J/m² over one that has left the phase, in r²SCAN+rVV10. Some of its molecules are on no cation, and its levels depend on how those are turned, so they aren't compared.", "r²SCAN+rVV10": -1.51, "r²SCAN": -1.348, "PBEsol": -1.356, "LDA": -1.802, "one-shot HSE06": -1.183, "HSE06": -1.188}, {"member": "n = 4", "note": "The bare film that its change counts from is only metastable, 0.54 J/m² over one that has left the phase, in r²SCAN+rVV10. Some of its molecules are on no cation, and its levels depend on how those are turned, so they aren't compared.", "r²SCAN+rVV10": -1.355, "r²SCAN": -1.204, "PBEsol": -1.23, "LDA": -1.65, "one-shot HSE06": -1.048, "HSE06": -1.054}], "agreement": {"margin": 0.03, "all methods": {"on_each_member's_sign": {"agree": 4, "disagree": 0}, "on_each_pair's_order": {"agree": 6, "disagree": 0}}, "r²SCAN against r²SCAN+rVV10": {"on_each_member's_sign": {"agree": 4, "disagree": 0}, "on_each_pair's_order": {"agree": 6, "disagree": 0}, "mean_difference": 0.173, "mean_absolute_difference_as_percent_of_the_mean_size": 10.2, "mean_absolute_difference_in_changes_between_members_as_percent_of_their_mean_size": 6.5}, "PBEsol against r²SCAN+rVV10": {"on_each_member's_sign": {"agree": 4, "disagree": 0}, "on_each_pair's_order": {"agree": 6, "disagree": 0}, "mean_difference": 0.164, "mean_absolute_difference_as_percent_of_the_mean_size": 9.6, "mean_absolute_difference_in_changes_between_members_as_percent_of_their_mean_size": 10.9}, "LDA against r²SCAN+rVV10": {"on_each_member's_sign": {"agree": 4, "disagree": 0}, "on_each_pair's_order": {"agree": 6, "disagree": 0}, "mean_difference": -0.331, "mean_absolute_difference_as_percent_of_the_mean_size": 19.4, "mean_absolute_difference_in_changes_between_members_as_percent_of_their_mean_size": 14.9}, "one-shot HSE06 against r²SCAN+rVV10": {"on_each_member's_sign": {"agree": 4, "disagree": 0}, "on_each_pair's_order": {"agree": 6, "disagree": 0}, "mean_difference": 0.337, "mean_absolute_difference_as_percent_of_the_mean_size": 19.9, "mean_absolute_difference_in_changes_between_members_as_percent_of_their_mean_size": 10.2}, "HSE06 against r²SCAN+rVV10": {"on_each_member's_sign": {"agree": 4, "disagree": 0}, "on_each_pair's_order": {"agree": 6, "disagree": 0}, "mean_difference": 0.332, "mean_absolute_difference_as_percent_of_the_mean_size": 19.5, "mean_absolute_difference_in_changes_between_members_as_percent_of_their_mean_size": 10.4}}}, {"quantity": "the mean surface stress, in N/m", "methods_and_checks": ["Single points, in VASP unless another code is named, on r²SCAN+rVV10 structures that the learned potential PET-MAD searched, at 0 K with static nuclei. One-shot HSE06 is HSE06's energy and levels on r²SCAN+rVV10's orbitals, without self-consistency. It hasn't been checked against measurements. A search with twice the effort, from another seed, found a lower form, by over 0.02 J/m², in 3 of 34 films with an ending or moved ions that keep their phase. The largest gain was 0.09 J/m², or 8% of their mean surface energy. The records give the forms so found, but a film with no such start may have missed as much."], "members": [{"member": "n = 1", "note": "A film that we count as having left this phase is 0.56 J/m² lower in r²SCAN+rVV10. Any faces with which it leaves its phase are passed over, so its faces needn't be those that it has at other thicknesses. The bare film that its change counts from is only metastable, 0.54 J/m² over one that has left the phase, in r²SCAN+rVV10.", "r²SCAN+rVV10": 0.91}, {"member": "n = 2", "note": "The bare film that its change counts from is only metastable, 0.54 J/m² over one that has left the phase, in r²SCAN+rVV10.", "r²SCAN+rVV10": -0.25}, {"member": "n = 3", "note": "The bare film that its change counts from is only metastable, 0.54 J/m² over one that has left the phase, in r²SCAN+rVV10. Some of its molecules are on no cation, and its levels depend on how those are turned, so they aren't compared.", "r²SCAN+rVV10": -0.21}, {"member": "n = 4", "note": "The bare film that its change counts from is only metastable, 0.54 J/m² over one that has left the phase, in r²SCAN+rVV10. Some of its molecules are on no cation, and its levels depend on how those are turned, so they aren't compared.", "r²SCAN+rVV10": -0.01}]}]}